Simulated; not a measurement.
{"formula": "Pr3CoGe2", "space_group": "Pnma", "property": "orbital make-up of the electronic states", "method": {"name": "r²SCAN, with Löwdin's projections of the states", "program": "our DFT code", "known_error": "In our tests on 61 crystals, our DFT code and VASP agreed within 0.05 eV on a centre and 1 point on a share nine times in ten, but another choice of orbitals often changes a share by 10 to 60% of itself, and typically moves a centre by 0.1 eV, or by 0.3 for an early metal's d and 0.7 for a metal's p."}, "notes": ["Our DFT code projects the states on free atoms' orbitals, made orthogonal by Löwdin's method, and our own script averages over energy, so counts and shares are approximate.", "A shell's centre is the mean energy of the middle 80% of its filled states, over all its element's atoms, and its marks are the means around their 10% and 90% points. Its count includes its share of the bonds, so a formally empty shell has one too.", "Energies are from the Fermi level, and states are counted down to −12 eV, or −17 for Pr 5d, Ge 4s and Ge 4p. A shell may have gaps between its marks, so its centre is a mean and needn't be a level. Weight in a distant band can pull a mark far out, and the centre too.", "Densities of states are of both spins, and are converged to about 5%, except beside narrow peaks and in dips. Those at the Fermi level are averaged over about 0.1 eV, so beside a steep edge they take in its tail.", "The rest of the states lies in shells that aren't named, such as most elements' outer s, or in no orbital, as between the atoms. Most metals' empty p shells aren't projected on, so their neighbours' counts and shares take in part of that weight.", "The d shell of Pr is wide enough to take in part of the neighbours' states, so its weight in the filled states and at the Fermi level can be too high.", "The remaining notes are on the crystal's structure and ground state.", "Pr is calculated as trivalent, with its 4f electrons held in the core, so their moment and levels are left out. Its PAW file is pslibrary's, regenerated with an added f projector that was set by agreement with VASP.", "r²SCAN puts the magnetic metals Cr, Fe and Co too low in energy beside many of their compounds, so one that has been made can seem unstable, most of all where that element is among its competing phases.", "r²SCAN can give a metal moments that are too large, or that the real one lacks, and can choose the wrong order."], "structure": {"cell": {"a": 12.038, "b": 4.319, "c": 11.688}, "sites": [["Pr", "4c", 0.056, 0.25, 0.1302], ["Pr", "4c", 0.2188, 0.25, 0.8007], ["Pr", "4c", 0.3806, 0.25, 0.0602], ["Co", "4c", 0.1326, 0.25, 0.3738], ["Ge", "4c", 0.3051, 0.25, 0.4936], ["Ge", "4c", 0.4751, 0.25, 0.8175]], "relaxed_in": "r²SCAN", "starting_structure": "a calculated one from the Materials Project"}, "values": {"filled_shells": {"Pr 5d": {"electrons_per_atom": 2.2, "centre_eV": -1.84, "lower_mark_eV": -5.7, "upper_mark_eV": -0.5}, "Co 3d": {"electrons_per_atom": 7.8, "centre_eV": -2.02, "lower_mark_eV": -3.1, "upper_mark_eV": -0.7}, "Ge 4s": {"electrons_per_atom": 1.4, "centre_eV": -8.25, "lower_mark_eV": -8.7, "upper_mark_eV": -6.7}, "Ge 4p": {"electrons_per_atom": 3.1, "centre_eV": -1.99, "lower_mark_eV": -3.5, "upper_mark_eV": -0.7}}, "states_at_the_fermi_level_per_eV_per_atom": 0.48, "mean_states_per_eV_per_atom_in_ranges_from_the_fermi_level": {"−1.5 to 0 eV": 0.93, "−0.3 to 0 eV": 0.39, "0 to 0.3 eV": 0.65, "0 to 1.5 eV": 0.78}, "shares_at_the_fermi_level_percent": {"Pr 5d": 52, "Co 3d": 23, "Ge 4p": 16, "Ge 4s": 1, "the rest": 8}, "states_at_the_fermi_level_per_eV_per_atom_of_its_element": {"Pr 5d": 0.5, "Co 3d": 0.68, "Ge 4s": 0.008, "Ge 4p": 0.23}}, "ground_state": {"method": "r²SCAN", "program": "our DFT code", "energy_above_hull_meV_per_atom": 59, "magnetic_order_without_4f_moments": "ferrimagnetic"}, "notes_on_the_results": {"notes": ["Within 1.5 eV of the Fermi level the density of states, per eV and atom and averaged over about 0.1 eV, is highest (1.38) at −1.25 eV. Within 1.5 eV of the Fermi level it is lowest (0.37) at −0.20 eV."]}, "run_times": {"this_property": ["Our DFT code, r²SCAN single point with density of states (24 atoms, 72 k-points, 540-point k-mesh for the density of states, spin-polarised): 18 min on 16 vCPUs (AMD EPYC)."]}}